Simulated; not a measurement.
{"formula": "MnTiO4", "space_group": "P2_1/c", "property": "effective masses", "method": {"name": "r²SCAN+U without spin–orbit coupling or phonons, as the bare bands' conductivity masses, averaged over each edge's carriers at 300 K", "program": "The DFT code and BoltzTraP2 26.3.1", "known_error": "We have no test on magnets, whose masses depend strongly on the functional and the U."}, "notes": ["A carrier's mass is the harmonic mean over directions.", "The distance to the next band is the least at one k-point, among the states within 0.1 eV of the edge.", "The moments are held in their order, which a real crystal may have lost at 300 K. Another order, even of nearly the same energy, can halve or double a heavy mass.", "These masses can depend strongly on the U, and with the same U two codes differed by a quarter in one of our tests. Real carriers in such a crystal may hop as small polarons, which are left out.", "The remaining notes are on the crystal's structure and ground state.", "In our tests on oxides, the gap in r²SCAN with a U missed measured ones by 0.5 eV on average, and was about as often too wide as too narrow.", "r²SCAN+U can choose the wrong magnetic order, or give one to a crystal that really has none."], "caution": "Some of these results are doubtful; see the notes after them.", "values": {"electron_mass_mₑ": 2.1, "electron_masses_by_direction_mₑ": {"at 6° from the normal to the ab plane": 1.5, "along b": 2.1, "at 6° from a": 3.7}, "electron_density_of_states_mass_mₑ": 4.5, "effective_density_of_conduction_states_at_300_K_per_cm3": 2.4e+20, "distance_to_the_next_conduction_band_of_its_spin_eV": 0.0, "hole_mass_mₑ": 1.9, "hole_masses_by_direction_mₑ": {"along b": 1.7, "at 6° from [10−1]": 1.8, "at 6° from [101]": 2.2}, "hole_density_of_states_mass_mₑ": 1.9, "effective_density_of_valence_states_at_300_K_per_cm3": 6.4e+19, "distance_to_the_next_valence_band_of_its_spin_eV": 0.2}, "structure": {"cell": {"a": 5.368, "b": 4.506, "c": 5.353, "beta": 113.8}, "sites": [["Mn", "2a", 0, 0, 0], ["Ti", "2d", 0.5, 0, 0.5], ["O", "4e", 0.1473, 0.2012, 0.3433], ["O", "4e", 0.3423, 0.6856, 0.6452]], "relaxed_in": "r²SCAN+U (U = 1.7 eV on Mn and 1.4 eV on Ti)", "starting_structure": "a calculated one from the Alexandria database"}, "ground_state": {"method": "r²SCAN+U", "program": "dft", "energy_above_hull_meV_per_atom": 18, "magnetic_order": "antiferromagnetic"}, "notes_on_the_results": {"notes": ["The gap of these bands, 1.37 eV, is well under HSE06's, 2.39, but HSE06 can overstate the gaps of such compounds, so either may be the nearer.", "The magnetic cell is twice as large as the crystal's primitive cell. That folds the bands, so the next band can be the same one, brought from another wavevector."]}, "run_times": {"this_property": ["r²SCAN+U single point with band energies, 6 runs (24 atoms, 168 k-points, spin-polarised): from 20 s (bands at 54 k-points) to 78 s (bands at 320 k-points) on 16 vCPUs (AMD EPYC), summing to 4.4 min.", "BoltzTraP2, band interpolation and Boltzmann transport (24 atoms, 10 bands, 639 irreducible k-points): 33 s on 4 vCPUs (AMD EPYC).", "Together these used 73 vCPU-minutes."]}}